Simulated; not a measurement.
{"molecule": "SiBr(OMe)", "what": "The cross section and rate for the ionisation of bromo(methoxo)silicon by electrons, with its polarisability, in the gas", "formula": "CH3BrOSi", "ligands": {"OMe": "methoxo"}, "about": "Each species is calculated as one molecule in vacuum, in its lowest form found. Molecules are chosen to fill series, and some have never been made.", "series": ["The ions of Si(OMe)X, in the gas", "The ions of SiBrX, in the gas", "The ions of SiBr₂₋ₙ(OMe)ₙ, in the gas", "The ions of SiBr(OMe)ₙ, in the gas"], "method": {"structure": "The lowest form found of the neutral, a singlet, from starts that the learned potential OrbMol-v2 proposed. It was relaxed in ωB97X-D3(BJ), in PySCF.", "cross_section": "The binary-encounter-Bethe (BEB) model of Kim and Rudd (Phys. Rev. A 50, 3954), a formula with no fitted constant, on the binding and kinetic energies of Hartree–Fock orbitals from PySCF 2.15.1. Those are in def2-TZVP. The level with the largest share (94%) of the orbital that ωB97X-D3(BJ)'s ion lacks is moved to ωB97M-V's vertical ionisation energy, as is any that lies above that, and the others keep Hartree–Fock's energies, which are often too deep. The rates depend strongly on those levels, so they're rougher than the peak. It's the total over all the ions that a collision gives, but leaves out excitation followed by autoionisation. Orbitals of like energies are listed together. Atoms beyond Ne have that basis uncontracted, and SBKJC core potentials, after Huo and Kim (Chem. Phys. Lett. 319, 576). Ionisation from those cores is left out.", "on_G₀W₀'s_levels": "The same sum, on ωB97X-D3(BJ)'s orbitals in that basis, with their binding energies from PySCF's G₀W₀ (density-fitted, by analytic continuation), and with no level moved. Each estimates a band of the photoelectron spectrum, without spin–orbit coupling, though beyond about 20 eV a real band often breaks up into satellites. Levels that DFT puts deeper than 40 eV only keep DFT's energies, and are marked so. A level's make-up is Löwdin's, in the free atoms' orbitals.", "dipole_and_polarisability": "ωB97M-V without its VV10 term, in PySCF, with all electrons in x2c-TZVPPall and diffuse functions. The polarisability is the electronic part alone, from the dipole in small static fields."}, "checks_against_measurements": ["On 13 measured peak cross sections of main-group molecules (etchants, CO2 and halides of Si, Ga, Ge and Sn), BEB on Hartree–Fock's levels is off by a mean of 1.54 Å² (20.6%), and it misses the limits that were set beforehand (20% in values, 50% in their differences, and 85% of those with the right sign). Its mean signed error is -9.8%, and its largest is 3.71 Å². Its differences between related molecules are 38% off, and 10 of the 11 that are clearly not zero have the right sign. On those 13, BEB on G₀W₀'s levels is off by 22.7%, and misses the limits too. On 7 more (alcohols, oxides of nitrogen and C2H2), which are too few to judge, the two are off by 12.5% and 20.6%, or 16.1% and 19.5% with a rough value for SiMe4.", "The rates, and the cross sections away from the peak, aren't checked.", "On 240 measured photoelectron bands up to 20 eV, of 50 small closed-shell molecules with no metal (matched in order), G₀W₀ is off by a mean of 0.24 eV (1.6%) and at most 1.0 eV, which passes the limit of 3% that was set beforehand. On 58 measured first bands of closed shells, many with heavy atoms, G₀W₀ is off by a mean of 0.15 eV (1.3%) and at most 0.5 eV, which passes the limit of 3% that was set beforehand. Radicals' aren't checked.", "On 16 measured polarisabilities (of hydrides, halides, three metallocenes and OsO4), ωB97M-V is off by a mean of 0.31 Å³ (3.6%), which passes the limit of 6% that was set beforehand, as do its trends. It had no case like this one, so this counts as unchecked."], "vertical_ionisation_energy_eV": {"ωB97M-V": 9.53, "PBE0-D3(BJ)": 9.39, "r²SCAN-D4": 9.28, "B2GP-PLYP-D3(BJ)": 9.42, "CCSD(T)": 9.54}, "Hartree–Fock_orbitals_[binding_eV,kinetic_eV,electrons]": [[9.6, 17.4, 2, "moved to the ionisation energy"], [11.4, 18.9, 4], [13.4, 44.0, 4], [15.2, 23.4, 2], [17.6, 37.7, 4], [19.5, 40.9, 2], [26.0, 41.3, 2], [27.9, 13.1, 2], [37.5, 69.7, 2], [307.3, 436.0, 2], [560.1, 794.4, 2]], "BEB_cross_section_Å²": {"10 eV": 0.0953, "12 eV": 0.663, "15 eV": 2.14, "20 eV": 4.68, "30 eV": 8.14, "50 eV": 10.8, "70 eV": 11.2, "100 eV": 10.7, "200 eV": 8.28, "500 eV": 4.78, "1000 eV": 2.88}, "its_peak": {"eV": 68, "Å²": 11.2}, "BEB_rate_coefficient_for_Maxwellian_electrons_m³_per_s": {"kT = 2 eV": {"value": 3.6e-16, "with_the_methods'_highest_and_lowest_ionisation_energies": [3.6e-16, 4e-16]}, "kT = 3 eV": {"value": 2.8e-15, "with_the_methods'_highest_and_lowest_ionisation_energies": [2.8e-15, 3e-15]}, "kT = 5 eV": {"value": 1.7e-14, "with_the_methods'_highest_and_lowest_ionisation_energies": [1.7e-14, 1.8e-14]}, "kT = 10 eV": {"value": 8.4e-14, "with_the_methods'_highest_and_lowest_ionisation_energies": [8.4e-14, 8.6e-14]}}, "on_G₀W₀'s_levels": {"G₀W₀_levels_[binding_eV,kinetic_eV,electrons,make-up]": [[9.6, 19.0, 2, "33% Br 4p, 33% Si 3s"], [10.9, 21.5, 4, "87% Br 4p"], [12.3, 45.4, 4, "51% O 2p"], [14.3, 22.8, 2, "40% Br 4p, 21% Si 3s"], [16.3, 35.8, 4, "42% C 2p, 32% O 2p"], [18.0, 39.9, 2, "40% O 2p, 21% C 2p"], [23.3, 42.9, 2, "36% C 2s, 27% H 1s"], [23.8, 13.3, 2, "86% Br 4s"], [31.9, 69.9, 2, "67% O 2s"], [281.2, 435.6, 2, "99% C 1s", "DFT's"], [523.8, 793.8, 2, "100% O 1s", "DFT's"]], "BEB_cross_section_Å²": {"10 eV": 0.0761, "12 eV": 0.779, "15 eV": 2.5, "20 eV": 5.35, "30 eV": 9.14, "50 eV": 11.9, "70 eV": 12.3, "100 eV": 11.7, "200 eV": 9.04, "500 eV": 5.19, "1000 eV": 3.12}, "its_peak": {"eV": 67, "Å²": 12.3}, "BEB_rate_coefficient_for_Maxwellian_electrons_m³_per_s": {"kT = 2 eV": 4.1e-16, "kT = 3 eV": 3.2e-15, "kT = 5 eV": 2e-14, "kT = 10 eV": 9.4e-14}, "agreement": "Its first level, at 9.60 eV, is 1% above ωB97M-V's vertical ionisation energy without its spin–orbit shift. Its peak is 10% above that on Hartree–Fock's levels, and its rate at kT = 3 eV is 15% above theirs."}, "in_ωB97M-V": {"dipole_moment_D": 1.86, "mean_polarisability_Å³": 10.3}, "atoms_in_ωB97X-D3(BJ)_Å": "Si 0.000 0.000 0.000; Br 0.056 1.503 -1.720; C 2.512 -0.785 -1.052; O 1.395 -0.805 -0.173; H 2.666 -1.794 -1.436; H 2.343 -0.094 -1.879; H 3.394 -0.475 -0.489", "run_times": ["ωB97X-D3(BJ) relaxations of a neutral species, with its vibrations, and its single points in four functionals and with spin–orbit coupling, and its ions at that structure, its Hartree–Fock orbitals and its dipole in small fields, in PySCF (7 atoms): 418 s on 4 vCPUs (AMD EPYC).", "ωB97X-D3(BJ) single points of a neutral and its cation, with the neutral's Hartree–Fock orbitals and G0W0 levels, in PySCF (7 atoms): 59 s on 4 vCPUs (AMD EPYC)."]}